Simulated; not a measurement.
{"formula": "C14H22Cl4N4", "space_group": "P-1", "property": "effective masses", "method": {"name": "r²SCAN+rVV10 without spin–orbit coupling or phonons, as the bare bands' conductivity masses, averaged over each edge's carriers at 300 K", "program": "The DFT code and BoltzTraP2 26.3.1"}, "notes": ["A carrier's mass is the harmonic mean over directions.", "The distance to the next band is the least at one k-point, among the states within 0.1 eV of the edge.", "Coordinates of k are in the reciprocal axes of the conventional cell.", "The remaining notes are on the crystal's structure and ground state.", "In a crystal of molecules, the gap in r²SCAN+rVV10 was typically 35 to 45% narrower than by G₀W₀ in our tests."], "structure": {"cell": {"a": 5.211, "b": 8.979, "c": 10.587, "alpha": 64.58, "beta": 79.96, "gamma": 85.9}, "sites": [["C", "2i", 0.015, 0.2693, 0.2165], ["C", "2i", 0.0251, 0.5259, 0.4205], ["C", "2i", 0.0715, 0.4151, 0.2409], ["C", "2i", 0.0911, 0.991, 0.2409], ["C", "2i", 0.0991, 0.9889, 0.8412], ["C", "2i", 0.1472, 0.1197, 0.2712], ["C", "2i", 0.1704, 0.7167, 0.8665], ["H", "2i", 0.0503, 0.4805, 0.8136], ["H", "2i", 0.1245, 0.3886, 0.6307], ["H", "2i", 0.1695, 0.6794, 0.5622], ["H", "2i", 0.1594, 0.2963, 0.4451], ["H", "2i", 0.1618, 0.0845, 0.8663], ["H", "2i", 0.1983, 0.8766, 0.2795], ["H", "2i", 0.2184, 0.5814, 0.3728], ["H", "2i", 0.2811, 0.6049, 0.9138], ["H", "2i", 0.2759, 0.4531, 0.2046], ["H", "2i", 0.2945, 0.1027, 0.3375], ["H", "2i", 0.3588, 0.822, 0.961], ["N", "2i", 0.0152, 0.3773, 0.3944], ["N", "2i", 0.2218, 0.8441, 0.8923], ["Cl", "2i", 0.4201, 0.2903, 0.8903], ["Cl", "2i", 0.4887, 0.2063, 0.5188]], "relaxed_in": "r²SCAN+rVV10", "starting_structure": "a measured one from the Crystallography Open Database"}, "values": {"electron_mass_mₑ": 4.5, "electron_masses_by_direction_mₑ": {"at 25° from [1−11]": 2.6, "at 15° from [11−1]": 4.9, "at 5° from [1−1−1]": 12}, "electron_density_of_states_mass_mₑ": 4.5, "effective_density_of_conduction_states_at_300_K_per_cm3": 2.4e+20, "conduction_bottom_at": "zone-boundary point k = (0.5, 0, 0)", "distance_to_the_next_conduction_band_eV": 0.05, "hole_mass_mₑ": 8.9, "hole_masses_by_direction_mₑ": {"at 10° from b": 4.3, "at 14° from [10−1]": 13, "at 27° from a": 34}, "hole_density_of_states_mass_mₑ": 10, "effective_density_of_valence_states_at_300_K_per_cm3": 8.3e+20, "valence_top_at": "near k = (0.25, 0, 0)", "distance_to_the_next_valence_band_eV": 0.01}, "ground_state": {"method": "r²SCAN+rVV10", "program": "dft", "energy_above_hull_meV_per_atom": 185, "magnetic_order": "none"}, "notes_on_the_results": {"notes": ["The remaining notes are on the crystal's structure and ground state.", "Its volume ends 5% smaller than in the measured structure from which it began. The calculation leaves out thermal and zero-point expansion."], "on_the_method": {"known_error": "We have no test on crystals of molecules or on bands as narrow as its electrons' and holes', whose masses depend strongly on the functional, and whose real carriers often hop as small polarons."}}, "run_times": {"this_property": ["r²SCAN+rVV10 single point with band energies, 6 runs (44 atoms, 24 k-points): from 5 s (bands at 1 k-point) to 24 s (bands at 320 k-points) on 16 vCPUs (AMD EPYC), summing to 94 s.", "BoltzTraP2, band interpolation and Boltzmann transport (44 atoms, 10 bands, 344 irreducible k-points): 5 s on 4 vCPUs (Intel Xeon).", "Together these used 25 vCPU-minutes."]}}